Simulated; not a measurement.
{"formula": "Hf4AuGa3", "space_group": "Pmm2", "property": "Bader charges", "method": {"name": "r²SCAN, with Bader's analysis of the density", "program": "our DFT code", "known_error": "In our tests on over 100 crystals, our DFT code's and VASP's mean charges of an element differed by 0.01 e in the median, and by about 0.3 e at most, in perchlorates, where our DFT code's match a calculation with all the electrons."}, "notes": ["Sites are numbered by element in the order of the structure's list, and are given only where an element's atoms differ by 0.05 e or more.", "A Bader charge is not an oxidation state: in a salt it's usually smaller, and in an alloy it also counts how the atoms share the space.", "Our own script averages the atoms' charges, and gives any maximum of the density on a bond between two like atoms of a non-metal or metalloid to those atoms.", "Electrons between the atoms, as in an electride, count as an atom's unless the density has a maximum there.", "The values leave out spin–orbit coupling."], "structure": {"cell": {"a": 3.857, "b": 3.841, "c": 10.233}, "sites": [["Hf", "1a", 0, 0, 0], ["Hf", "1b", 0, 0.5, 0.281], ["Hf", "1c", 0.5, 0, 0.4872], ["Hf", "1d", 0.5, 0.5, 0.7863], ["Au", "1a", 0, 0, 0.7211], ["Ga", "1b", 0, 0.5, 0.5497], ["Ga", "1c", 0.5, 0, 0.2178], ["Ga", "1d", 0.5, 0.5, 0.0568]], "relaxed_in": "r²SCAN", "starting_structure": "a calculated one from the Alexandria database"}, "values": {"mean_charges_e": {"Hf": 1.48, "Au": -2.03, "Ga": -1.3}, "charges_of_unlike_sites_e": {"Hf1": 1.46, "Hf2": 1.36, "Hf3": 1.41, "Hf4": 1.69, "Ga1": -1.1, "Ga2": -1.38, "Ga3": -1.41}, "mean_basin_volumes_Å3": {"Hf": 15.7, "Au": 26.1, "Ga": 20.9}}, "ground_state": {"method": "r²SCAN", "program": "our DFT code", "energy_above_hull_meV_per_atom": 59, "magnetic_order": "none"}, "run_times": {"this_property": ["Our DFT code, r²SCAN single point with Bader charges (8 atoms, 616 k-points): 65 s on 4 vCPUs (AMD EPYC)."]}}